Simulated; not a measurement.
{"series": "CCHCHCHCO* → CHCHCHC* + CO*, on the clean faces of conductors", "what_changes": "the face", "about": "These values are gathered from the members' own records, and the series may have further members that aren't given here. A pair of members is compared in the methods that have both. The methods disagree on it if two put it in opposite orders, each by more than any stated margin, and it's otherwise too close to tell if one is within that margin. Signs are counted likewise. A percentage is null where the mean size is within the margin. Agreement between methods doesn't show that they're right.", "quantities": [{"quantity": "the reaction's energy, in eV", "methods_and_checks": ["Plane-wave PAW DFT. rev-vdW-DF2 made the structures and vibrations, from starts that learned potentials proposed, and r²SCAN+rVV10, optB88-vdW and RPBE are single points on those structures. optB88-vdW is close kin to rev-vdW-DF2, so their agreement shows little, and RPBE has no dispersion, so it binds large fragments too weakly. A star marks what is adsorbed. Each fragment is alone in its cell on a clean face, where a film that grows is crowded and rough. Energies are electronic, with no zero-point energy unless they say so. Against 9 binding energies of H, O and small molecules on Ru, Rh and Ir, derived from measurements, the mean absolute error was 0.33 eV (29% of the mean size) in rev-vdW-DF2, 0.49 (43%) in r²SCAN+rVV10, 0.33 (29%) in optB88-vdW and 0.29 (25%) in RPBE. In rev-vdW-DF2, all of them were too strong. RPBE's error is mostly that of NH₃ and two alkanes, which it binds too weakly or not at all. In rev-vdW-DF2, 7 differences between them of over 0.2 eV (0.61 on average) were 25% off, and 100% had the right sign. So rev-vdW-DF2 missed our pass mark (0.2 eV and 25%, with differences under 50% off and 85% right in sign). Trends between faces are barely tested. No measured case had a halogen, a precursor or a large ligand, or was on Mo or a compound."], "members": [{"member": "Ir(100)", "rev-vdW-DF2": -1.02, "r²SCAN+rVV10": -1.19, "optB88-vdW": -1.02, "RPBE": -1.16}, {"member": "Ni(111)", "rev-vdW-DF2": -0.65, "r²SCAN+rVV10": -0.56, "optB88-vdW": -0.62, "RPBE": -0.74}, {"member": "Pt(111)", "rev-vdW-DF2": -0.48, "r²SCAN+rVV10": -0.53, "optB88-vdW": -0.52, "RPBE": -0.6}, {"member": "Rh(100)", "rev-vdW-DF2": -0.7, "r²SCAN+rVV10": -0.71, "optB88-vdW": -0.71, "RPBE": -0.93}, {"member": "Rh(111)", "rev-vdW-DF2": -0.66, "r²SCAN+rVV10": -0.68, "optB88-vdW": -0.6, "RPBE": -0.77}, {"member": "Rh(211)", "rev-vdW-DF2": -0.56, "r²SCAN+rVV10": -0.61, "optB88-vdW": -0.58, "RPBE": -0.84}], "agreement": {"margin": 0.05, "all methods but RPBE": {"on_each_member's_sign": {"agree": 6, "disagree": 0}, "on_each_pair's_order": {"agree": 9, "disagree": 0, "too_close_to_tell": 6}}, "all methods": {"on_each_member's_sign": {"agree": 6, "disagree": 0}, "on_each_pair's_order": {"agree": 9, "disagree": 2, "too_close_to_tell": 4}}, "r²SCAN+rVV10 against rev-vdW-DF2": {"on_each_member's_sign": {"agree": 6, "disagree": 0}, "on_each_pair's_order": {"agree": 10, "disagree": 0, "too_close_to_tell": 5}, "mean_difference": -0.035, "mean_absolute_difference_as_percent_of_the_mean_size": 9.6, "mean_absolute_difference_in_changes_between_members_as_percent_of_their_mean_size": 46.3}, "optB88-vdW against rev-vdW-DF2": {"on_each_member's_sign": {"agree": 6, "disagree": 0}, "on_each_pair's_order": {"agree": 10, "disagree": 0, "too_close_to_tell": 5}, "mean_difference": 0.00333, "mean_absolute_difference_as_percent_of_the_mean_size": 3.9, "mean_absolute_difference_in_changes_between_members_as_percent_of_their_mean_size": 21.1}, "RPBE against rev-vdW-DF2": {"on_each_member's_sign": {"agree": 6, "disagree": 0}, "on_each_pair's_order": {"agree": 10, "disagree": 2, "too_close_to_tell": 3}, "mean_difference": -0.162, "mean_absolute_difference_as_percent_of_the_mean_size": 23.8, "mean_absolute_difference_in_changes_between_members_as_percent_of_their_mean_size": 42.5}}}, {"quantity": "the barrier, as the rise from the reactants to the highest of them, the top and the products, in eV", "methods_and_checks": ["Plane-wave PAW DFT. rev-vdW-DF2 made the structures and vibrations, from starts that learned potentials proposed, and r²SCAN+rVV10, optB88-vdW and RPBE are single points on those structures. optB88-vdW is close kin to rev-vdW-DF2, so their agreement shows little, and RPBE has no dispersion, so it binds large fragments too weakly. A star marks what is adsorbed. Each fragment is alone in its cell on a clean face, where a film that grows is crowded and rough. Energies are electronic, with no zero-point energy unless they say so. Against 15 barriers of small molecules on Ru, Rh, Ir and NiAl, derived from measurements (three are those of functionals that match molecular beams, one of them RPBE), the mean absolute error was 0.41 eV (46% of the mean size) in rev-vdW-DF2, 0.50 (55%) in r²SCAN+rVV10, 0.35 (39%) in optB88-vdW and 0.16 (18%) in RPBE. On average rev-vdW-DF2 put the 7 from the gas 0.56 eV (77%) too low, the 5 splittings on the surface 0.29 eV (31%) too low and the 3 recombinations 0.28 eV (22%) too high. In rev-vdW-DF2, 29 differences between them of over 0.2 eV (0.87 on average) were 58% off, and 86% had the right sign. So rev-vdW-DF2 missed our pass mark (0.2 eV and 25%, with differences under 50% off and 85% right in sign). RPBE met it. Trends between faces are barely tested. No measured case had a halogen, a precursor or a large ligand, or was on Mo or a silicide."], "members": [{"member": "Ir(100)", "rev-vdW-DF2": 0.25, "r²SCAN+rVV10": 0.16, "optB88-vdW": 0.27, "RPBE": 0.19}, {"member": "Ni(111)", "rev-vdW-DF2": 0.47, "r²SCAN+rVV10": 0.55, "optB88-vdW": 0.49, "RPBE": 0.42}, {"member": "Pt(111)", "rev-vdW-DF2": 0.55, "r²SCAN+rVV10": 0.68, "optB88-vdW": 0.42, "RPBE": 0.33}, {"member": "Rh(100)", "rev-vdW-DF2": 0.38, "r²SCAN+rVV10": 0.44, "optB88-vdW": 0.38, "RPBE": 0.15}, {"member": "Rh(111)", "rev-vdW-DF2": 0.7, "r²SCAN+rVV10": 0.77, "optB88-vdW": 0.71, "RPBE": 0.53}, {"member": "Rh(211)", "rev-vdW-DF2": 0.73, "r²SCAN+rVV10": 0.73, "optB88-vdW": 0.74, "RPBE": 0.36}], "agreement": {"margin": 0.05, "all methods but RPBE": {"on_each_member's_sign": {"agree": 6, "disagree": 0}, "on_each_pair's_order": {"agree": 11, "disagree": 1, "too_close_to_tell": 3}}, "all methods": {"on_each_member's_sign": {"agree": 6, "disagree": 0}, "on_each_pair's_order": {"agree": 9, "disagree": 2, "too_close_to_tell": 4}}, "r²SCAN+rVV10 against rev-vdW-DF2": {"on_each_member's_sign": {"agree": 6, "disagree": 0}, "on_each_pair's_order": {"agree": 13, "disagree": 0, "too_close_to_tell": 2}, "mean_difference": 0.0417, "mean_absolute_difference_as_percent_of_the_mean_size": 14.0, "mean_absolute_difference_in_changes_between_members_as_percent_of_their_mean_size": 39.2}, "optB88-vdW against rev-vdW-DF2": {"on_each_member's_sign": {"agree": 6, "disagree": 0}, "on_each_pair's_order": {"agree": 12, "disagree": 1, "too_close_to_tell": 2}, "mean_difference": -0.0117, "mean_absolute_difference_as_percent_of_the_mean_size": 6.2, "mean_absolute_difference_in_changes_between_members_as_percent_of_their_mean_size": 23.5}, "RPBE against rev-vdW-DF2": {"on_each_member's_sign": {"agree": 6, "disagree": 0}, "on_each_pair's_order": {"agree": 10, "disagree": 2, "too_close_to_tell": 3}, "mean_difference": -0.183, "mean_absolute_difference_as_percent_of_the_mean_size": 35.7, "mean_absolute_difference_in_changes_between_members_as_percent_of_their_mean_size": 62.8}}}]}